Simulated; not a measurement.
{"material": "amorphous Zr₅₈Nb₂₆Al₁₆ oxide", "family": "amorphous high-κ oxides", "design": {"base": "Zr", "second": "Nb", "second_percent": 26, "third": "Al", "third_percent": 16, "fourth": null, "fourth_percent": 0, "nitrogen": 0}, "nominal_atomic_percent": {"Al": 5.25, "Nb": 8.52, "O": 67.21, "Zr": 19.02}, "method": "One cell of this glass, which learned potentials quenched from the melt and DFT then relaxed. One cell's values scatter about the glass's. Springs kept the hot anions from pairing. So fast a quench leaves more disorder than a real glass has, and the composition may really crystallise or unmix. VASP then calculated the cells in r²SCAN+rVV10 at one k-point, without spin. A cell counts as relaxed if no force is over 0.15 eV/Å. A learned potential proposes how the ions follow a strain or a field, and directions in which it slides are pinned. That can leave one cell's modulus a fifth too high. The moduli are Voigt's averages, an upper bound. Neighbours are counted within 1.32 times the cation's usual distance to its three nearest anions, and their means are over the cations. The mean bond length averages each kind of bond's median. The formation energy is from the elements' crystals and molecules, whose runs had their own cutoff and k-meshes, with no correction. The electrons' responses are plain r²SCAN's. The spectrum is of independent electrons on a finer mesh, with the empty bands raised by HSE06's shift. Tauc's line is fitted where α is 30,000 to 200,000 per cm, and no gap is given where it ends well below the cells' lowest transitions. The index is at 633 nm, from ε∞ in a finite field, with that spectrum's dispersion.", "check_against_measurements": {"summary": "Against measurements on dense films and bulk glasses of oxides and oxynitrides, this method's mean error, and its root-mean-square error in a change, were: density 1% low and 5% (45 cases); Young's modulus 18% low and 21% (29 cases); index 1% high and 3% (34 cases); dielectric constant κ 3% low and 37% (76 cases); Tauc gap 13% low and 23% (31 cases, and 1 with no value). Over amorphous materials of all sorts, they were 1% high and 2% for 50 bond lengths, and 1% high and 13% for 53 coordination numbers. No formation energy or thermal conductivity was compared.", "properties": {"density": {"bar": "met", "least_change_taken_as_resolved": "12%"}, "Young's modulus": {"bar": "missed, with an error in a change of 21% (23% among films), against a bar of 11% and 64% for predicting no change", "least_change_taken_as_resolved": "26%"}, "refractive index": {"bar": "missed, with an error in a change of 4.1% among films, against a bar of 3.5% and 19% for predicting no change", "least_change_taken_as_resolved": "7%"}, "dielectric constant κ": {"bar": "missed, with an error in a change of 37% (45% among films), against a bar of 15% and 90% for predicting no change", "least_change_taken_as_resolved": "57%"}, "Tauc gap": {"bar": "missed, with an error in a change of 23%, against a bar of 9% and 39% for predicting no change", "least_change_taken_as_resolved": "26%"}, "mean bond length": {"bar": "missed, with an error in a change of 2.7% among films, against a bar of 2% and 22% for predicting no change", "least_change_taken_as_resolved": "4%"}, "mean coordination number": {"bar": "missed, with an error in a change of 13% (15% among films), against a bar of 10% and 69% for predicting no change", "least_change_taken_as_resolved": "17%"}}}, "known_limit": "In the comparison with measurements, five of nine films with much La or Zr had a calculated κ of 1.6 to 1.8 times the measured one, though two of LaLuO₃ had a third too little. So a rise in κ that comes from adding either may not be real.", "atoms_in_the_cell": {"Al": 6, "Nb": 8, "O": 69, "Zr": 20}, "density_g_per_cm3": 4.953, "youngs_modulus_gpa": 122.991, "mean_coordination": 5.941, "mean_bond_length_angstrom": 2.047, "formation_energy_ev_per_atom": -3.388, "bulk_modulus_gpa": 100.403, "shear_modulus_gpa": 47.456, "failures": [], "structure_from_the_learned_potential": {"cubic_cell_side_angstrom": 10.864, "positions_angstrom": {"Al": [[1.346, 8.358, 10.363], [1.393, 6.269, 7.715], [2.908, 2.649, 1.495], [10.312, 6.191, 0.548], [2.109, 2.392, 7.958], [3.036, 2.649, 4.491]], "Nb": [[5.535, 1.993, 8.373], [10.632, 10.502, 8.528], [8.263, 2.414, 1.614], [6.524, 3.374, 5.388], [0.406, 0.586, 1.0], [8.789, 8.861, 5.473], [2.966, 9.983, 7.298], [5.599, 1.147, 2.455]], "O": [[2.36, 9.06, 2.983], [9.001, 6.814, 10.378], [5.92, 4.043, 7.105], [6.637, 1.574, 6.819], [8.351, 3.216, 5.762], [6.225, 2.66, 1.324], [1.79, 0.702, 7.623], [10.183, 9.284, 4.293], [6.409, 5.968, 10.489], [3.776, 5.812, 0.024], [8.61, 0.577, 8.345], [6.028, 1.808, 4.4], [1.513, 3.553, 4.204], [5.936, 0.567, 9.443], [0.047, 4.87, 10.357], [8.059, 7.485, 4.55], [6.925, 6.315, 2.3], [2.421, 6.532, 6.338], [3.055, 8.581, 0.112], [10.284, 2.553, 7.53], [0.709, 7.205, 9.04], [3.811, 2.158, 2.901], [10.149, 1.93, 1.651], [3.036, 5.899, 3.731], [4.46, 0.344, 7.126], [6.846, 4.983, 4.531], [1.84, 9.358, 5.909], [10.603, 0.947, 9.968], [10.252, 5.076, 4.536], [6.113, 3.369, 9.552], [9.481, 9.122, 8.951], [7.859, 9.544, 0.322], [7.504, 0.797, 2.31], [4.717, 0.163, 1.178], [7.985, 10.794, 5.162], [10.459, 1.764, 5.08], [1.972, 3.54, 6.619], [10.802, 5.401, 7.263], [0.9, 7.145, 0.861], [1.831, 4.048, 1.57], [2.466, 1.052, 4.934], [10.192, 5.272, 2.032], [4.363, 9.083, 5.851], [8.538, 2.847, 10.681], [4.321, 3.675, 5.214], [10.311, 10.582, 6.628], [4.766, 4.559, 2.336], [7.527, 6.724, 7.574], [3.817, 8.548, 8.278], [2.085, 1.209, 0.922], [9.248, 7.58, 2.061], [3.697, 3.22, 0.034], [4.888, 6.409, 5.694], [3.84, 2.75, 8.127], [0.452, 10.748, 2.792], [5.506, 8.182, 0.867], [8.78, 4.676, 8.671], [8.244, 3.771, 2.794], [0.367, 9.554, 0.527], [0.887, 7.186, 3.795], [6.925, 9.253, 6.62], [9.79, 7.92, 6.686], [1.351, 2.961, 9.427], [5.239, 10.404, 3.581], [4.956, 6.156, 8.277], [2.566, 5.256, 8.53], [1.424, 9.579, 8.916], [6.254, 8.43, 9.133], [4.615, 7.867, 3.39]], "Zr": [[2.13, 4.618, 10.414], [7.543, 7.599, 0.779], [5.307, 4.381, 0.502], [0.053, 3.702, 5.836], [4.559, 7.492, 10.06], [0.252, 8.588, 2.507], [1.119, 5.204, 3.153], [9.525, 6.701, 8.292], [5.835, 10.715, 5.527], [7.461, 10.014, 9.37], [5.206, 5.949, 3.601], [0.752, 0.135, 4.863], [3.805, 4.927, 6.838], [8.671, 5.796, 3.351], [5.567, 7.801, 7.093], [4.103, 9.222, 1.941], [8.835, 1.303, 6.451], [6.85, 5.15, 8.634], [2.851, 7.737, 4.607], [10.09, 3.219, 9.436]]}}, "structure_relaxed_by_dft": {"cubic_cell_side_angstrom": 10.872, "positions_angstrom": {"Al": [[1.339, 8.373, 10.377], [1.414, 6.277, 7.732], [2.916, 2.665, 1.519], [10.311, 6.185, 0.533], [2.113, 2.383, 7.941], [3.038, 2.674, 4.514]], "Nb": [[5.545, 1.993, 8.375], [10.681, 10.527, 8.509], [8.268, 2.431, 1.616], [6.541, 3.372, 5.397], [0.409, 0.602, 0.987], [8.798, 8.881, 5.483], [2.986, 9.98, 7.317], [5.602, 1.15, 2.468]], "O": [[2.34, 9.117, 3.018], [9.005, 6.817, 10.381], [5.939, 4.022, 7.127], [6.668, 1.584, 6.823], [8.38, 3.215, 5.739], [6.222, 2.673, 1.353], [1.764, 0.69, 7.626], [10.194, 9.272, 4.303], [6.419, 5.96, 10.514], [3.767, 5.799, 0.008], [8.666, 0.585, 8.333], [6.021, 1.808, 4.418], [1.503, 3.555, 4.193], [5.984, 0.553, 9.409], [0.05, 4.867, 10.366], [7.991, 7.538, 4.571], [6.904, 6.321, 2.309], [2.442, 6.562, 6.366], [3.04, 8.577, 0.135], [10.3, 2.548, 7.521], [0.728, 7.206, 9.058], [3.813, 2.17, 2.926], [10.164, 1.957, 1.612], [3.019, 5.88, 3.779], [4.465, 0.357, 7.159], [6.854, 4.986, 4.538], [1.862, 9.368, 5.923], [10.626, 0.954, 9.961], [10.251, 5.091, 4.537], [6.103, 3.367, 9.57], [9.541, 9.119, 8.918], [7.858, 9.538, 0.218], [7.522, 0.81, 2.312], [4.704, 0.181, 1.191], [7.975, 10.78, 5.161], [10.488, 1.753, 5.07], [1.987, 3.529, 6.601], [10.836, 5.4, 7.272], [0.869, 7.166, 0.869], [1.837, 4.07, 1.568], [2.481, 1.065, 4.947], [10.168, 5.287, 2.025], [4.408, 9.101, 5.878], [8.53, 2.871, 10.682], [4.342, 3.703, 5.208], [10.328, 10.578, 6.602], [4.734, 4.565, 2.345], [7.527, 6.725, 7.59], [3.815, 8.543, 8.294], [2.091, 1.223, 0.951], [9.224, 7.609, 2.073], [3.699, 3.212, 0.045], [4.916, 6.41, 5.716], [3.838, 2.728, 8.131], [0.397, 10.767, 2.782], [5.493, 8.194, 0.879], [8.791, 4.677, 8.662], [8.245, 3.778, 2.814], [0.357, 9.572, 0.513], [0.887, 7.198, 3.775], [6.967, 9.322, 6.781], [9.793, 7.901, 6.675], [1.353, 2.953, 9.411], [5.276, 10.4, 3.589], [4.964, 6.146, 8.294], [2.576, 5.244, 8.527], [1.455, 9.583, 8.925], [6.23, 8.388, 9.161], [4.57, 7.858, 3.402]], "Zr": [[2.134, 4.594, 10.406], [7.533, 7.616, 0.769], [5.307, 4.387, 0.522], [0.058, 3.703, 5.818], [4.543, 7.493, 10.08], [0.228, 8.605, 2.493], [1.105, 5.213, 3.14], [9.546, 6.7, 8.29], [5.844, 10.728, 5.555], [7.484, 9.976, 9.252], [5.19, 5.943, 3.625], [0.777, 0.12, 4.846], [3.827, 4.943, 6.848], [8.655, 5.815, 3.363], [5.606, 7.795, 7.121], [4.094, 9.24, 1.958], [8.862, 1.301, 6.436], [6.855, 5.143, 8.662], [2.82, 7.739, 4.61], [10.095, 3.214, 9.435]]}}, "run_times": ["melt and quench on the learned potential PET-MAD-S 1.6 (with VASP's single points, to correct its pressure), 6 runs (100 to 103 atoms): 5,716 to 7,859 s each on 4 vCPUs (AMD EPYC).", "r²SCAN+rVV10 relaxation in VASP, 6 runs (100 to 103 atoms): 296 to 1,296 s each on 16 vCPUs (AMD EPYC, Intel Xeon).", "r²SCAN response to a field in VASP, 4 runs (100 to 101 atoms): 1,441 to 2,688 s each on 16 vCPUs (AMD EPYC).", "r²SCAN+rVV10 force constants in VASP, 4 runs (100 to 101 atoms): 677 to 1,364 s each on 16 vCPUs (AMD EPYC).", "r²SCAN+rVV10 elastic constants in VASP, 6 runs (100 to 103 atoms): 777 to 1,376 s each on 16 vCPUs (AMD EPYC).", "HSE06 levels in VASP, 4 runs (100 to 101 atoms): 185 to 328 s each on 16 vCPUs (AMD EPYC, Intel Xeon).", "r²SCAN optical spectrum in VASP, 4 runs (100 to 101 atoms): 594 to 937 s each on 16 vCPUs (AMD EPYC, Intel Xeon)."]}